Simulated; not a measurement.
{"formula": "CeIrH6", "space_group": "R-3m", "property": "relaxed structure and formation energy", "method": {"name": "r²SCAN", "program": "dft", "known_error": "On compounds other than oxides and halides in our tests, it missed measured formation enthalpies by 0.06 eV per atom and volumes by 1.6% on average. Its competing phases and elements may have used any of our builds. Put on one zero, their energies agreed within 0.13 meV per atom in nine of ten, but about one magnetic run in fifty ended in another state."}, "notes": ["A learned potential took the relaxation's first steps, and DFT finished it. No distortion of lower symmetry was looked for, except any that an order of spins or orbitals brings, so the crystal may be unstable against one.", "The values with spin–orbit coupling rest on a further run, with no atom moved and the spins started along c. All the others leave it out.", "The hull is built from a list of measured and predicted phases of these elements, in the same method. Most of those were relaxed by a learned potential and then loosely by DFT, which in a few left the potential's cell as it was.", "In our tests the cohesive energies of 22 transition metals missed by 0.4 eV per atom on average, and a compound carries its elements' errors in proportion.", "The formation energy leaves out zero-point energy, which matters with so much hydrogen.", "The formation energy is relative to fcc Ce, fcc Ir and H₂ molecules.", "Our list of phases has no other structure of this formula, so none was compared.", "r²SCAN leaves the 4f electron of trivalent Ce at the Fermi level, which can make an insulator a metal. A partly filled 4f shell has several states in r²SCAN, and a calculation can end in one that is up to 0.1 eV per atom above the lowest.", "r²SCAN can choose the wrong magnetic order, or give one to a crystal that really has none.", "The moment on Ce is the spin alone, without the orbital moment, which opposes the spin and is usually larger."], "caution": "Some of these results are doubtful; see the notes after them.", "structure": {"cell": {"a": 4.625, "c": 11.838}, "sites": [["Ce", "3a", 0, 0, 0], ["Ir", "3b", 0, 0, 0.5], ["H", "18h", 0.1609, 0.8391, 0.2433]], "relaxed_in": "r²SCAN", "before_relaxation": {"source": "a calculated one from the Open Quantum Materials Database", "space_group": "R-3m", "cell": {"a": 4.62, "c": 11.743}, "sites": [["Ce", "3a", 0, 0, 0], ["Ir", "3b", 0, 0, 0.5], ["H", "18h", 0.1572, 0.8428, 0.243]]}}, "values": {"formation_energy_eV_per_atom": -0.573, "energy_above_hull_meV_per_atom": 0, "cohesive_energy_eV_per_atom": 3.71, "band_gap_eV": 0.91, "gap_is_direct": false, "least_direct_gap_eV": 1.01, "density_g_per_cm3": 7.69, "volume_Å3_per_atom": 9.14, "magnetic_order": "ferromagnetic", "kind_of_order_is_decided_in_this_method": false, "net_moment_μB_per_formula_unit": 1.0, "formation_energy_with_spin_orbit_eV_per_atom": -0.572, "band_gap_with_spin_orbit_eV": 0.85, "dimensions_of_bonding": 3, "is_polar": false, "nearest_neighbours_Å": {"Ir–H": 1.65, "Ce–H": 2.55}, "neighbours": {"Ce": "12 H at 2.55 Å and 6 Ir at 3.32 Å", "Ir": "6 H at 1.65 Å and 6 Ce at 3.32 Å [IrH₆ octahedron]", "H": "1 Ir at 1.65 Å and 2 Ce at 2.55 Å"}, "lowest_mixture_of_other_formulas": [{"formula": "CeIrH4", "space_group": "C2/c", "share_of_atoms": 0.75, "formation_energy_eV_per_atom": -0.602, "structure_is_from": "Alexandria"}, {"formula": "H2", "share_of_atoms": 0.25}], "energy_above_that_mixture_meV_per_atom": -122}, "notes_on_the_results": {"notes": ["Through its 12 H, Ce shares edges with 6 Ce and 6 Ir. Through its 6 H, Ir shares edges with 6 Ce.", "The relaxed crystal is itself among the listed phases, one from OQMD.", "The magnetic order is undecided, since the lowest states are too close to rank with confidence.", "The band gap is indirect, from Γ to a point near k = (0.25, 0.25, 1.5). Both edges of the gap belong to the majority spin. The least direct gap within one spin lies at the zone-boundary point k = (0, 0.5, 1). Here k is in the reciprocal axes of the conventional cell.", "Beside the open 4f shell of trivalent Ce, the gap in r²SCAN usually opens at the 4f levels, and one of this size was typically a third of HSE06's in our tests."]}, "run_times": {"relaxation_and_ground_state": ["The learned potential PET-MAD, first guess at the structure, which DFT may not use (8 atoms): 13 s on 4 vCPUs (Intel Xeon).", "r²SCAN single point, 7 runs (spin-polarised): from 4 s (8 atoms, 5×5×5 k-mesh) to 14 s (16 atoms, 108 k-points, light settings) on 4 vCPUs (AMD EPYC), summing to 61 s.", "r²SCAN single point (16 atoms, 256 k-points, spin-polarised): 21 s on 16 vCPUs (AMD EPYC).", "r²SCAN relaxation (8 atoms, 320 k-points, spin-polarised, 9 steps): 28 s on 16 vCPUs (AMD EPYC).", "r²SCAN single point (8 atoms, 196 k-points, light settings): 2 s on 4 vCPUs (AMD EPYC).", "r²SCAN single point with band energies (8 atoms, 8×8×8 k-mesh, bands at 190 k-points, spin-polarised): 17 s on 16 vCPUs (AMD EPYC).", "r²SCAN single point with band energies, 2 runs (8 atoms, spin-polarised): 11 s (196 k-points, bands at 17 k-points) and 13 s (8×8×8 k-mesh, bands at 29 k-points) on 4 vCPUs (AMD EPYC).", "r²SCAN+SOC single point with band energies (8 atoms, 196 k-points, bands at 17 k-points): 21 s on 4 vCPUs (AMD EPYC).", "Together these used 26 vCPU-minutes."]}}